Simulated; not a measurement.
{"formula": "FeS2", "space_group": "Pa-3", "property": "the elastic constants, and the bulk, shear and Young's moduli", "method": {"name": "small strains, starting from the crystal as relaxed in LDA", "program": "our DFT code", "run_in": "LDA", "as_run": ["Our DFT code strained the relaxed crystal, in LDA."], "in_general": "The cell is strained slightly along each independent direction, its atoms are relaxed, and the elastic constants are read from the stresses, in the ground state's own method and magnetic order. The moduli are Hill's means for a dense polycrystal at 0 K. They say how a perfect crystal gives at first, and nothing of when it yields or breaks. Our DFT code, VASP or ABINIT gives the forces and stresses, and our own scripts fit the constants to them. Outside our DFT code they also relax the atoms, and they correct VASP's stress for its cutoff."}, "notes": ["Our DFT code strained the relaxed crystal, in LDA."], "values": {"bulk_modulus_in_GPa": 197, "shear_modulus_in_GPa": 162, "Young's_modulus_in_GPa": 381}, "structure": {"cell": {"a": 5.284}, "sites": [["Fe", "4a", 0, 0, 0], ["S", "8c", 0.3813, 0.3813, 0.3813]], "relaxed_in": "LDA", "starting_structure": "a measured one from the Crystallography Open Database"}, "notes_on_the_results": {"notes": ["Elastic constants in GPa (atoms relaxed under strains of about 1%): C₁₁ = 487, C₁₂ = 51.5, C₄₄ = 133.", "A polycrystal, by Hill's mean: bulk modulus 197 GPa, shear modulus 162 GPa, Young's modulus 381 GPa, Poisson's ratio 0.18."]}, "run_times": {"this_calculation": ["Our DFT code, LDA relaxation in a fixed cell for the elastic constants, 2 runs (12 atoms, 13×13×13 k-mesh, 4 steps): 41 s to 1.7 min each on 16 vCPUs."]}}